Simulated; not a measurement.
{"formula": "MgPtGa4", "space_group": "Cmcm", "property": "relaxed structure and formation energy", "method": {"name": "r²SCAN", "program": "dft", "known_error": "On alloys and other crystals with few anions or none in our tests, it missed measured formation enthalpies by 0.05 eV per atom and volumes by 1.5% on average. Its competing phases and elements may have used any of our builds. Put on one zero, their energies agreed within 0.13 meV per atom in nine of ten, but about one magnetic run in fifty ended in another state."}, "notes": ["A learned potential took the relaxation's first steps, and DFT finished it. No distortion of lower symmetry was looked for, except any that an order of spins or orbitals brings, so the crystal may be unstable against one.", "The values with spin–orbit coupling rest on a further run, with no atom moved. All the others leave it out.", "The hull is built from a list of measured and predicted phases of these elements, in the same method. Most of those were relaxed by a learned potential and then loosely by DFT, which in a few left the potential's cell as it was.", "In our tests the cohesive energies of 22 transition metals missed by 0.4 eV per atom on average, and a compound carries its elements' errors in proportion.", "The states at the Fermi level are averaged over about 0.1 eV.", "A label such as Ga1 counts that element's sites, in the structure's order.", "The formation energy is relative to hcp Mg, fcc Pt and α-Ga.", "Our list of phases has no other structure of this formula, so none was compared."], "structure": {"cell": {"a": 3.784, "b": 14.298, "c": 7.783}, "sites": [["Mg", "4c", 0, 0.3712, 0.25], ["Pt", "4c", 0, 0.7347, 0.25], ["Ga", "4a", 0, 0, 0], ["Ga", "4c", 0, 0.5591, 0.25], ["Ga", "8f", 0, 0.1796, 0.0438]], "relaxed_in": "r²SCAN", "before_relaxation": {"source": "a calculated one from the Alexandria database", "space_group": "Cmcm", "cell": {"a": 3.729, "b": 14.615, "c": 7.95}, "sites": [["Mg", "4c", 0, 0.3729, 0.25], ["Pt", "4c", 0, 0.735, 0.25], ["Ga", "4a", 0, 0, 0], ["Ga", "4c", 0, 0.5597, 0.25], ["Ga", "8f", 0, 0.1787, 0.0413]]}}, "values": {"formation_energy_eV_per_atom": -0.378, "energy_above_hull_meV_per_atom": 46, "cohesive_energy_eV_per_atom": 3.5, "band_gap_eV": 0.0, "states_at_fermi_level_per_eV_per_atom": 0.26, "unenhanced_sommerfeld_coefficient_mJ_per_K2_per_mol_of_atoms": 0.61, "density_g_per_cm3": 7.86, "volume_Å3_per_atom": 17.55, "magnetic_order": "none", "formation_energy_with_spin_orbit_eV_per_atom": -0.373, "band_gap_with_spin_orbit_eV": 0.0, "states_at_fermi_level_with_spin_orbit_per_eV_per_atom": 0.26, "dimensions_of_bonding": 3, "is_polar": false, "nearest_neighbours_Å": {"Pt–Ga": 2.51, "Ga–Ga": 2.59, "Mg–Ga": 2.69}, "neighbours": {"Mg": "11 Ga (1 at 2.69 and 10 at 3.06 to 3.28 Å) and 2 Pt at 2.72 Å", "Pt": "7 Ga (1 at 2.51, 2 at 2.59 and 4 at 2.60 Å) and 2 Mg at 2.72 Å", "Ga1": "6 Ga (2 at 2.59 and 4 at 2.84 Å) and 4 Mg at 3.28 Å", "Ga2": "1 Pt at 2.51 Å, 1 Mg at 2.69 Å and 8 Ga (4 at 2.84 and 4 at 3.02 Å)", "Ga3": "5 Ga (1 at 2.59, 2 at 2.85 and 2 at 3.02 Å), 3 Pt (1 at 2.59 and 2 at 2.60 Å) and 3 Mg (2 at 3.06 and 1 at 3.17 Å)"}, "shortest_distances_of_other_pairs_Å": {"Mg–Mg": 3.78, "Pt–Pt": 3.78}, "lowest_mixture_of_other_formulas": [{"formula": "MgPtGa2", "space_group": "Cmcm", "share_of_atoms": 0.667, "formation_energy_eV_per_atom": -0.637, "structure_is_from": "OQMD"}, {"formula": "Ga", "share_of_atoms": 0.333}], "energy_above_that_mixture_meV_per_atom": 46}, "notes_on_the_results": {"notes": ["The relaxed crystal is itself among the listed phases, one from Alexandria.", "No moments survive from a start with parallel spins."]}, "run_times": {"relaxation_and_ground_state": ["The learned potential PET-MAD, first guess at the structure, which DFT may not use (12 atoms): 20 s on 4 vCPUs (Intel Xeon).", "r²SCAN single point, 3 runs (12 atoms): from 12 s (160 k-points, light settings) to 20 s (160 k-points, spin-polarised, light settings) on 4 vCPUs (AMD EPYC), summing to 50 s.", "r²SCAN single point (12 atoms, 540 k-points): 12 s on 16 vCPUs (AMD EPYC).", "r²SCAN relaxation, 2 runs (12 atoms): 16 s (192 k-points, 10 steps) and 20 s (540 k-points, 5 steps) on 16 vCPUs (AMD EPYC).", "r²SCAN single point with band energies (12 atoms, 270 k-points, bands at 208 k-points): 17 s on 16 vCPUs (AMD EPYC).", "r²SCAN single point with density of states (12 atoms, 80 k-points, 640-point k-mesh for the density of states): 7 s on 16 vCPUs (AMD EPYC).", "r²SCAN+SOC single point with density of states (12 atoms, 80 k-points, 640-point k-mesh for the density of states): 40 s on 16 vCPUs (AMD EPYC).", "Together these used 35 vCPU-minutes."]}}